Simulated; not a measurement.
{"formula": "Cd4ZnS5", "space_group": "R3m", "property": "Seebeck coefficient against doping and temperature", "of": {"carriers": "electrons"}, "method": {"name": "Boltzmann equation at a constant relaxation time, on r²SCAN's bands with spin–orbit coupling", "program": "The DFT code and BoltzTraP2 26.3.1", "known_error": "In our only tests with gaps over 1 eV in r²SCAN, on three oxides and TiCoSb, whose gaps reach 2.2 eV, it fell short of all 14 measured coefficients, typically by a third. Our checks add no k-points between the lines that a note describes, so a value can occasionally be off by several times what they show, above all where many bands cross near an edge, as in a supercell."}, "notes": ["Each mass is that of one parabolic band with as many electrons and the same conductivity or Seebeck coefficient.", "The values without an axis are for grains of all orientations side by side.", "While one sign of carrier conducts, the coefficient depends on how the relaxation time changes with energy, and not on its length. The second set of values has scattering in proportion to the density of states, which in doped crystals missed measurements by more, nearly always falling short, and sometimes had the wrong sign.", "The highest power factor is sought among the dopings of 10¹⁷ to 10²¹ per cm³ that give the coefficient the carriers' own sign, and leave the Fermi level within 0.5 eV of the gap.", "Doping only moves the Fermi level in the static crystal's bands, which is crude at 10²¹ per cm³. Phonon drag and polarons are left out, and whether the crystal can be so doped or so heated isn't calculated.", "The remaining notes are on the crystal's structure and ground state.", "The gap in r²SCAN is typically 20 to 30% too narrow, by our tests."], "caution": "Some of these results are doubtful; see the notes after them.", "values": {"net_doping_per_cm3": [1e+18, 1e+19, 1e+20, 1e+21], "seebeck_coefficient_microvolt_per_K": {"300 K": [-264, -101, -27, null], "600 K": [-355, -172, -54, null], "900 K": [-412, -222, -79, null]}, "seebeck_coefficient_with_scattering_by_density_of_states_microvolt_per_K": {"300 K": [-217, -65, -9, null], "600 K": [-301, -122, -20, null], "900 K": [-353, -165, -33, null]}, "seebeck_coefficient_by_axis_microvolt_per_K": {"a": {"300 K": [-264, -101, -27, null], "600 K": [-355, -172, -54, null], "900 K": [-412, -222, -81, null]}, "c": {"300 K": [-264, -101, -27, null], "600 K": [-356, -172, -53, null], "900 K": [-411, -222, -77, null]}}, "conductivity_over_relaxation_time_1e18_per_ohm_m_s": {"300 K": [0.16, 1.5, 11, null], "600 K": [0.15, 1.4, 11, null], "900 K": [0.14, 1.4, 11, null]}, "conductivity_over_relaxation_time_by_axis_1e18_per_ohm_m_s": {"a": {"300 K": [0.16, 1.5, 11, null], "600 K": [0.15, 1.4, 11, null], "900 K": [0.14, 1.3, 11, null]}, "c": {"300 K": [0.16, 1.5, 12, null], "600 K": [0.15, 1.5, 11, null], "900 K": [0.14, 1.4, 11, null]}}, "undoped_seebeck_coefficient_microvolt_per_K": {"900 K": -664}, "undoped_seebeck_coefficient_with_scattering_by_density_of_states_microvolt_per_K": {"900 K": -885}, "undoped_seebeck_coefficient_by_axis_microvolt_per_K": {"a": {"900 K": -601}, "c": {"900 K": -802}}, "undoped_conductivity_over_relaxation_time_1e18_per_ohm_m_s": {"900 K": 0.0003}, "undoped_conductivity_over_relaxation_time_by_axis_1e18_per_ohm_m_s": {"a": {"900 K": 0.00031}, "c": {"900 K": 0.00028}}, "undoped_carriers_of_each_sign_per_cm3": {"900 K": 1800000000000000.0}, "fermi_level_above_the_conduction_band_bottom_eV": {"300 K": [-0.01, 0.09, 0.39, null], "600 K": [-0.08, 0.07, 0.38, null], "900 K": [-0.18, 0.02, 0.36, null]}, "conductivity_mass_in_electron_masses": {"300 K": [0.17, 0.19, 0.25, null], "600 K": [0.19, 0.2, 0.25, null], "900 K": [0.2, 0.21, 0.26, null]}, "seebeck_mass_in_electron_masses": {"300 K": [0.16, 0.17, 0.2, null], "600 K": [0.17, 0.17, 0.2, null], "900 K": [0.18, 0.18, 0.2, null]}, "highest_power_factor_over_relaxation_time_1e10_W_per_m_K2_s": {"300 K": 1.6, "600 K": 4.4, "900 K": 7.9}, "doping_at_that_power_factor_per_cm3": {"300 K": 6e+18, "600 K": 2e+19, "900 K": 3e+19}, "seebeck_coefficient_at_that_power_factor_microvolt_per_K": {"300 K": -133, "600 K": -136, "900 K": -138}, "gap_of_these_bands_eV": 1.6}, "structure": {"cell": {"a": 4.078, "c": 50.371}, "sites": [["Cd", "3a", 0, 0, 0], ["Cd", "3a", 0, 0, 0.1963], ["Cd", "3a", 0, 0, 0.4019], ["Cd", "3a", 0, 0, 0.5981], ["Zn", "3a", 0, 0, 0.7988], ["S", "3a", 0, 0, 0.0503], ["S", "3a", 0, 0, 0.2465], ["S", "3a", 0, 0, 0.4524], ["S", "3a", 0, 0, 0.6484], ["S", "3a", 0, 0, 0.8449]], "relaxed_in": "r²SCAN", "starting_structure": "a calculated one from the Alexandria database"}, "ground_state": {"method": "r²SCAN", "program": "dft", "energy_above_hull_meV_per_atom": 24, "magnetic_order": "none"}, "notes_on_the_results": {"notes": ["The bands have a gap of 1.60 eV, against a gap of 1.62 eV without spin–orbit coupling.", "The sums count the calculated bands' states within 1.2 eV of the band edges, with BoltzTraP2's limit on the Fermi function's argument (fd._FD_XMAX) set to 60. For the second set, our script finds the mean squared velocity at each energy in bins of 0.005 meV, on up to eight randomly shifted k-meshes.", "BoltzTraP2 interpolated the bands from 618 k-points that symmetry leaves distinct, and misses further points near the edges by about 1 meV. The crystal's lattice planes lie up to 16.8 Å apart, so each k-point near a band edge was put on a line of 16 across the zone, at right angles to those planes. As a check, the sums were repeated with lines of half as many, and with a Fourier series that is smoother from one line to the next, each time with other random shifts. That changes the given tables of Seebeck coefficients and conductivities by 2% or less, with a coefficient's size taken as at least 86 μV/K and at most 500.", "The undoped values hang on the gap, and the coefficient above all on the assumption that electrons and holes have the same relaxation time. At 900 K they hold only for a perfect crystal, since a real one's defects can outnumber so few carriers. At 300 and 600 K so few carriers cross the gap that they aren't given.", "A null Seebeck coefficient at one doping is where the Fermi level would lie over 0.5 eV beyond the gap, which wasn't calculated."]}, "run_times": {"this_property": ["r²SCAN+SOC single point with band energies, 6 runs (10 atoms, 49 k-points): from 16 s (bands at 27 k-points) to 1.8 min (bands at 180 k-points) on 16 vCPUs, summing to 5.7 min.", "BoltzTraP2, band interpolation and Boltzmann transport, 3 runs (10 atoms, 28 bands): from 26 s (318 irreducible k-points) to 60 s (618 irreducible k-points) on 4 vCPUs (AMD EPYC), summing to 2.1 min.", "Together these used 99 vCPU-minutes."]}}